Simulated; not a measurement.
{"formula": "BaNiCo3O8", "space_group": "R-3m", "property": "surface energy and work function", "of": {"face": "(1 0 -1 1)", "terminations": ["2 O, with BaCo2 at 1.03 Å beneath it as cut", "2 O, with NiCo at 1.02 Å beneath it as cut"]}, "method": {"name": "r²SCAN on a slab", "program": "dft", "known_error": "In our r²SCAN tests on four faces of Fe and Ni, work functions were 0.25 to 1.0 eV too low, and Fe's mean surface energy matched measurement; other magnets' are untested."}, "notes": ["The slab was started in the crystal's magnetic order, and no other was tried at the face.", "The surface stress is rough: in our test on one face of a metal, it went from 0.8 to 1.9 N/m with the mesh and the thickness.", "The cut breaks 8.4 Co–O (1.87 to 1.89 Å), 5.6 Ba–O (2.69 Å) and 2.8 Ni–O (1.87 Å) bonds per nm², for the two new faces together.", "The slab's two sides differ, so its energy and stress are their means, and any pair of numbers is in the order of the terminations.", "In r²SCAN+U (U = 2.4 eV on Ni and 2.3 eV on Co) the crystal has a gap of 0.18 eV. Here it's relaxed and cut without the U, which our slabs keep only for closed shells, or for magnets with a clear gap. The slab's d or f electrons may still have settled in other orbitals than the crystal's, which isn't checked directly.", "The slab's atoms weren't shaken in DFT, so any distortion that orders the orbitals at the face may have been missed. In our tests with a U on six faces whose ions have a choice of orbitals, shaking lowered two surface energies, by 12 and 23%.", "The slab is bare and stoichiometric. A learned potential (PET-OMat) chose its cut and starting positions, from which r²SCAN relaxed it, with its middle held. A reconstruction may have been missed, and no other thickness was tried.", "The remaining notes are on the crystal's structure and ground state.", "Without a U, r²SCAN can turn an insulating oxide or halide with moments into a metal.", "r²SCAN can give a metal moments that are too large, or that the real one lacks, and can choose the wrong order."], "caution": "The crystal's structure or ground state is in some doubt; see the notes after the results.", "values": {"mean_surface_energy_J_per_m2": 1.28, "work_function_eV": [5.46, 6.8], "mean_tensile_surface_stress_averaged_over_directions_N_per_m": 1.0, "outer_atoms_move_out_from_slab_middle_A": [{"O": 0.09}, {"O": 0.01}]}, "structure": {"cell": {"a": 5.599, "c": 18.618}, "sites": [["Ba", "3a", 0, 0, 0], ["Ni", "3b", 0, 0, 0.5], ["Co", "9d", 0.5, 0, 0.5], ["O", "6c", 0, 0, 0.217], ["O", "18h", 0.1678, 0.8322, 0.1149]], "relaxed_in": "r²SCAN", "starting_structure": "a calculated one, made by putting other elements into a structure from the Materials Project or the Crystallography Open Database and relaxing it with the learned potential PET-OMat", "slab": {"atoms": 39, "thickness_A": 14.1, "surface_cell": {"a": 5.6, "b": 7.0, "gamma": 113.6}}}, "ground_state": {"method": "r²SCAN", "program": "dft", "energy_above_hull_meV_per_atom": 0, "magnetic_order": "ferromagnetic", "kind_of_order_is_decided_in_this_method": false}, "notes_on_the_results": {"notes": ["The remaining notes are on the crystal's structure and ground state.", "The magnetic order is undecided, since the lowest states are too close to rank with confidence.", "The ground state's Fermi level lies about 0.2 eV below a gap of about 0.3 eV, with 1 hole between them for every 13 atoms."]}, "run_times": {"this_property": ["The learned potential PET-OMat, first guess at the structure, which DFT may not use (13 atoms): 7 s on 4 vCPUs (AMD EPYC).", "The learned potential PET-OMat, screening and relaxations of candidate slabs, 3 runs (at most 96 atoms): from 2.2 min (1 face) to 4.6 min (12 faces) on 16 vCPUs (AMD EPYC), summing to 10 min.", "r²SCAN relaxation in a fixed cell, 3 runs (spin-polarised, cell with vacuum): from 2.6 min (52 atoms, 28 k-points, 6 steps) to 5.5 min (39 atoms, 42 k-points, 7 steps) on 16 vCPUs, summing to 11 min.", "r²SCAN single point, 6 runs (spin-polarised): from 82 s (13 atoms, 1,280 k-points) to 5.9 min (39 atoms, 100 k-points, cell with vacuum) on 16 vCPUs, summing to 21 min.", "Together these used 11 vCPU-hours.", "These runs were for 3 cuts of its faces together."]}}